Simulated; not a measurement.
{"formula": "Tl2CuRhBr6", "space_group": "Fm-3m", "property": "orbital make-up of the electronic states", "method": {"name": "r²SCAN+rVV10, with Löwdin's projections of the states", "program": "our DFT code", "known_error": "In our tests on 61 crystals, our DFT code and VASP agreed within 0.05 eV on a centre and 1 point on a share nine times in ten, but another choice of orbitals often changes a share by 10 to 60% of itself, and typically moves a centre by 0.1 eV, or by 0.3 for an early metal's d and 0.7 for a metal's p."}, "notes": ["Our DFT code projects the states on free atoms' orbitals, made orthogonal by Löwdin's method, and our own script averages over energy, so counts and shares are approximate.", "A shell's centre is the mean energy of the middle 80% of its filled states, over all its element's atoms, and its marks are the means around their 10% and 90% points. Its count includes its share of the bonds, so a formally empty shell has one too.", "Energies are from the valence-band top, and states are counted down to −12 eV, or −17 for Tl 6s, Tl 6p and Br 4p. A shell may have gaps between its marks, so its centre is a mean and needn't be a level. Weight in a distant band can pull a mark far out, and the centre too.", "The shares of the highest filled and the lowest empty state are means over any states that are degenerate with them. Those within 0.3 eV can differ, since a flatter band nearby can outweigh that state.", "The rest of the states lies in shells that aren't named, such as most elements' outer s, or in no orbital, as between the atoms. Most metals' empty p shells aren't projected on, so their neighbours' counts and shares take in part of that weight.", "These states are calculated without spin–orbit coupling, which would split Br 4p and Tl 6p.", "The remaining notes are on the crystal's structure and ground state.", "r²SCAN binds monovalent Cu in halides too weakly against divalent Cu and the metal, by 0.3 to 0.5 eV for each Cu atom in our tests against measurement. So it makes the real CuCl, CuBr and CuI unstable, and halides with less Cu too stable.", "r²SCAN+rVV10 puts Cu's and Ag's filled d levels too high, so such a compound's gap is typically 1 to 2 eV too narrow, and can close."], "structure": {"cell": {"a": 10.162}, "sites": [["Tl", "8c", 0.25, 0.25, 0.25], ["Cu", "4a", 0, 0, 0], ["Rh", "4b", 0.5, 0.5, 0.5], ["Br", "24e", 0.2533, 0, 0]], "relaxed_in": "r²SCAN+rVV10", "starting_structure": "a calculated one from the Open Quantum Materials Database"}, "values": {"filled_shells": {"Tl 6s": {"electrons_per_atom": 2.0, "centre_eV": -3.77, "lower_mark_eV": -5.1, "upper_mark_eV": -1.3}, "Tl 6p": {"electrons_per_atom": 0.8, "centre_eV": null, "lower_mark_eV": null, "upper_mark_eV": -0.7}, "Cu 3d": {"electrons_per_atom": 9.7, "centre_eV": -1.3, "lower_mark_eV": -3.1, "upper_mark_eV": -0.5}, "Rh 4d": {"electrons_per_atom": 7.9, "centre_eV": -1.82, "lower_mark_eV": -4.4, "upper_mark_eV": -0.2}, "Br 4p": {"electrons_per_atom": 5.3, "centre_eV": -2.39, "lower_mark_eV": -4.7, "upper_mark_eV": -0.5}}, "shares_within_0.3_eV_of_the_valence_band_top_percent": {"Br 4p": 41, "Rh 4d": 40, "Cu 3d": 14, "Tl 6s": 2, "Tl 6p": 1, "the rest": 1}, "shares_within_0.3_eV_of_the_conduction_band_bottom_percent": {"Rh 4d": 51, "Br 4p": 18, "Cu 3d": 4, "Tl 6p": 1, "the rest": 26}, "shares_of_the_highest_filled_state_percent": {"Cu 3d": 51, "Br 4p": 47, "Tl 6p": 1, "the rest": 2}, "shares_of_the_lowest_empty_state_percent": {"Rh 4d": 54, "Br 4p": 11, "Cu 3d": 5, "the rest": 30}}, "ground_state": {"method": "r²SCAN+rVV10", "program": "our DFT code", "energy_above_hull_meV_per_atom": 46, "magnetic_order": "none"}, "notes_on_the_results": {"notes": ["Part of Tl 6p lies far down, among the s bands, which pull its lower mark down to −14.9 eV, and can pull its centre too, which comes out at −4.69 eV, so neither is given as a value."]}, "run_times": {"this_property": ["Our DFT code, r²SCAN+rVV10 single point with density of states (10 atoms, 5×5×5 k-mesh, 10×10×10 k-mesh for the density of states): 12 s on 16 vCPUs (Intel Xeon)."]}}